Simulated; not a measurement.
{"title": "Cu dissolved in Ni₂Al₃", "series": ["Cu in intermetallic compounds, on a host atom's site", "Guests in Ni₂Al₃, on the Al site", "Guests in Ni₂Al₃, on the Ni site"], "method": "Plane-wave PAW DFT in our DFT code, in a neutral periodic cell of the ideal crystal, of fixed size, at 0 K, with no zero-point energy or spin–orbit coupling. The learned potential PET-MAD-S 1.6 proposed starting structures, and gives none of the values. r²SCAN relaxed them with quicker settings: a 2×2×2 k-mesh, a smearing of 0.2 eV, coarser grids, larger cores for a host's late metals, and plane waves that fade out around 390 eV. r²SCAN's energies are single points at those structures, on a 6×6×6 mesh (interpolated from a coarser one) with that cutoff at 510 eV and a search for lower electronic and magnetic states, and are extrapolated from a smearing of 0.1 eV to none. PBEsol, RPBE and optB86b-vdW gave single points on the coarse mesh, with spin only where r²SCAN has moments and with those structures stretched to each one's own lattice, and take r²SCAN's correction for the mesh.", "definitions": "A solution energy is that of putting one guest atom in the crystal, and is positive where that costs energy. The guest comes from face-centred cubic Cu. A removed host atom goes to a reservoir at either of two limits. Each is where the host meets that pure element (face-centred cubic Ni; face-centred cubic Al) or, if that comes first, where the other element's vacancies cost nothing. Each method has its own limits, which are named as in r²SCAN. These are outer bounds, which ignore antisites, the host's other compounds and any that the guest would form. A relaxation volume is by how much the defect would swell the crystal at a fixed shape (which the bulk modulus also assumes), from the cell's pressure. The strain energy is roughly what that swelling would take off the solution energy, and hasn't been taken off. A route's highest saddle includes the making of any vacancy, and so is its activation energy in equilibrium, along its easiest direction. Routes and sites that aren't listed aren't compared, and may be lower.", "known_errors": "These solution energies haven't been checked against measurements. In compounds, activation energies were on average 51% off the measured ones, and 9 of 10 were too high. That misses our mark for the values. In tests, a final mesh 1.6 times as dense moved 9 solution energies by 0.03 eV on average (0.9% of their size, and 0.06 eV at most). Cells of twice the size moved 15 solution energies by 0.05 eV on average (1.4% of their size, and 0.19 eV at most). VASP in our DFT code's place moved 9 solution energies by 0.01 eV on average (0.3% of their size, and 0.03 eV at most).", "doubts": ["Some of these results are doubtful; see the notes after them."], "host": {"name": "Ni₂Al₃", "structure": "Ni₂Al₃ type", "space_group": "P-3m1 (164)", "r²SCAN lattice constants, Å": [4.005, 4.005, 4.869], "r²SCAN bulk modulus, GPa": 145, "supercell": "90 sites, at least 11.96 Å from their images", "formation energy, eV per atom": {"r²SCAN": -0.64, "PBEsol": -0.62, "RPBE": -0.6, "optB86b-vdW": -0.62}, "r²SCAN mean Bader charges, e": {"Ni": -2.75, "Al": 1.83}, "r²SCAN chemical potentials, in eV from the pure elements'": {"Ni-rich": {"Ni": 0.0, "Al": -1.06}, "Al-rich": {"Ni": -1.6, "Al": 0.0}}}, "sites": {"on the Ni site": {"solution energy, eV": {"against pure Ni": {"r²SCAN": 0.79, "PBEsol": 0.82, "RPBE": 0.81, "optB86b-vdW": 0.84}, "Ni-rich": {"r²SCAN": 0.79, "PBEsol": 0.82, "RPBE": 0.81, "optB86b-vdW": 0.84}, "Al-rich": {"r²SCAN": -0.81, "PBEsol": -0.73, "RPBE": -0.68, "optB86b-vdW": -0.7}}, "agreement": "r²SCAN, PBEsol, RPBE and optB86b-vdW put its value against pure Ni from 0.79 to 0.84 eV, a spread of 6% of r²SCAN's value.", "in r²SCAN": {"guest's nearest atoms' distances, Å": {"Al": [2.46, 2.47, 2.47, 2.47, 2.47, 2.57, 2.57, 2.57], "Ni": [2.7, 2.7, 2.7]}, "guest's Bader charge, e": -2.04, "guest's Bader volume, Å³": 21.3, "guest's moment, μB": 0.0, "relaxation volume, Å³": 2.2, "those distances in the perfect crystal, Å": {"Al": [2.42, 2.42, 2.42, 2.42, 2.44, 2.52, 2.52, 2.52], "Ni": [2.72, 2.72, 2.72]}, "guest's distance from the site, Å": 0.0, "largest move of a host atom, Å": 0.06, "strain energy of the fixed cell, eV": 0.0, "atoms around the guest (x y z from it, Å)": "Al 0.00 0.00 -2.46; Al 2.03 1.17 -0.77; Al -2.03 1.17 -0.77; Al 0.00 -2.35 -0.77; Al 0.00 0.00 2.47; Al 0.00 2.37 1.01; Al 2.05 -1.18 1.01; Al -2.05 -1.18 1.01; Ni 0.00 2.30 -1.42; Ni 1.99 -1.15 -1.42; Ni -1.99 -1.15 -1.42"}}, "on the Al site": {"solution energy, eV": {"against pure Al": {"r²SCAN": 1.43, "PBEsol": 1.3, "RPBE": 1.22, "optB86b-vdW": 1.28}, "Ni-rich": {"r²SCAN": 0.36, "PBEsol": 0.26, "RPBE": 0.22, "optB86b-vdW": 0.25}, "Al-rich": {"r²SCAN": 1.43, "PBEsol": 1.3, "RPBE": 1.22, "optB86b-vdW": 1.28}}, "agreement": "r²SCAN, PBEsol, RPBE and optB86b-vdW put its value against pure Al from 1.22 to 1.43 eV, a spread of 15% of r²SCAN's value.", "in r²SCAN": {"guest's nearest atoms' distances, Å": {"Ni": [2.46, 2.5, 2.57, 2.57, 2.57], "Al": [2.6, 2.6, 2.6, 2.81, 2.81, 2.81]}, "guest's Bader charge, e": -0.37, "guest's Bader volume, Å³": 15.2, "guest's moment, μB": 0.0, "relaxation volume, Å³": -2.0, "those distances in the perfect crystal, Å": {"Ni": [2.42, 2.44, 2.52, 2.52, 2.52], "Al": [2.73, 2.73, 2.73, 2.88, 2.88, 2.88]}, "guest's distance from the site, Å": 0.02, "largest move of a host atom, Å": 0.12, "strain energy of the fixed cell, eV": 0.0, "atoms around the guest (x y z from it, Å)": "Ni 0.00 0.00 -2.46; Ni 0.00 0.00 2.50; Ni 0.00 -2.35 -1.04; Ni 2.04 1.18 -1.04; Ni -2.04 1.18 -1.04; Al 1.91 1.10 1.39; Al -1.91 1.10 1.39; Al 0.00 -2.20 1.39; Al 0.00 2.27 -1.64; Al -1.97 -1.14 -1.64; Al 1.97 -1.14 -1.64", "each Wyckoff site's energy over the lowest, with the quicker settings, eV": [["1a", 0.12], ["2d", 0.0]]}}}, "compared": {"Ni-rich": {"lowest of these sites": {"r²SCAN": "Al site", "PBEsol": "Al site", "RPBE": "Al site", "optB86b-vdW": "Al site"}, "each route's highest saddle over the guest on its lowest site, eV": {"by Ni vacancies": {"r²SCAN": 5.34, "PBEsol": 5.33, "RPBE": 5.02, "optB86b-vdW": 5.16}, "by Al vacancies": {"r²SCAN": 3.2, "PBEsol": 3.13, "RPBE": 2.67, "optB86b-vdW": 2.89}}, "lowest of these routes": {"r²SCAN": "by Al vacancies", "PBEsol": "by Al vacancies", "RPBE": "by Al vacancies", "optB86b-vdW": "by Al vacancies"}}, "Al-rich": {"lowest of these sites": {"r²SCAN": "Ni site", "PBEsol": "Ni site", "RPBE": "Ni site", "optB86b-vdW": "Ni site"}, "each route's highest saddle over the guest on its lowest site, eV": {"by Ni vacancies": {"r²SCAN": 3.32, "PBEsol": 3.22, "RPBE": 2.94, "optB86b-vdW": 3.02}, "by Al vacancies": {"r²SCAN": 6.5, "PBEsol": 6.19, "RPBE": 5.56, "optB86b-vdW": 5.9}}, "lowest of these routes": {"r²SCAN": "by Ni vacancies", "PBEsol": "by Ni vacancies", "RPBE": "by Ni vacancies", "optB86b-vdW": "by Ni vacancies"}}}, "notes_on_the_results": {"doubts": ["The route by Al vacancies has doubts, which its own record lists."]}, "run_times": ["r²SCAN relaxation of the perfect supercell, in our DFT code (90 atoms): 26 s on 16 vCPUs (AMD EPYC).", "r²SCAN single points at the full cutoff, on the fine mesh with a search for lower electronic states, and on the coarse mesh, in our DFT code, 3 runs (90 atoms): 25 to 29 s each on one H100.", "single points in PBEsol, RPBE, optB86b-vdW, in our DFT code, 3 runs (90 atoms): 9 to 12 s each on one H100.", "relaxations of a reference crystal or molecule in each functional, in our DFT code, 8 runs (1 to 5 atoms): 6 to 34 s each on 8 vCPUs (AMD EPYC, Intel Xeon).", "a search for single sites' forms with the learned potential PET-MAD-S 1.6, which only proposes structures, 2 runs (90 atoms): 76 to 144 s each on 4 vCPUs (AMD EPYC).", "r²SCAN relaxations of one site, in our DFT code, 2 runs (90 atoms): 32 to 61 s each on 8 vCPUs (AMD EPYC)."]}